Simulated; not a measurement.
{"formula": "BiInTe2", "space_group": "R-3m", "property": "surface energy and work function", "of": {"face": "(1 0 -1 1)", "terminations": ["In, with Te at 0.96 Å beneath it as cut", "Te, with Bi at 0.97 Å beneath it as cut"]}, "method": {"name": "r²SCAN+rVV10 on a slab", "program": "dft", "known_error": "In our r²SCAN tests, work functions were 0.2 eV too low on average and up to 0.7 (37 faces of 16 crystals), and five elements' mean surface energies within 21% of measurement; compounds' are untested."}, "notes": ["The surface stress is rough: in our test on one face of a metal, it went from 0.8 to 1.9 N/m with the mesh and the thickness.", "The cut breaks 8.8 In–Te (3.23 Å) and 5.9 Bi–Te (3.17 Å) bonds per nm², for the two new faces together.", "The slab's two sides differ, so its energy and stress are their means, and any pair of numbers is in the order of the terminations.", "The slab is bare and stoichiometric. A learned potential (PET-OMat) chose its cut and starting positions, from which r²SCAN+rVV10 relaxed it, with its middle held. A reconstruction may have been missed, and no other thickness was tried.", "The values leave out spin–orbit coupling.", "The remaining notes are on the crystal's structure and ground state.", "The ground state's two gaps alone don't show whether spin–orbit coupling has inverted the bands."], "values": {"mean_surface_energy_J_per_m2": 0.45, "work_function_eV": [3.98, 4.46], "mean_tensile_surface_stress_averaged_over_directions_N_per_m": 0.5, "outer_atoms_move_out_from_slab_middle_A": [{"In": -0.05}, {"Te": -0.22}]}, "structure": {"cell": {"a": 4.517, "c": 22.269}, "sites": [["Bi", "3a", 0, 0, 0], ["In", "3b", 0, 0, 0.5], ["Te", "6c", 0, 0, 0.252]], "relaxed_in": "r²SCAN+rVV10", "starting_structure": "a calculated one from the Alexandria database", "slab": {"atoms": 16, "thickness_A": 15.4, "surface_cell": {"a": 4.52, "b": 7.87, "gamma": 106.7}}}, "ground_state": {"method": "r²SCAN+rVV10", "program": "dft", "energy_above_hull_meV_per_atom": 44, "magnetic_order": "none"}, "notes_on_the_results": {"notes": ["Another cut of this face gives 0.44 J/m²."]}, "run_times": {"this_property": ["The learned potential PET-OMat, first guess at the structure, which DFT may not use (4 atoms): 8 s on 4 vCPUs (Intel Xeon).", "The learned potential PET-OMat, screening and relaxations of candidate slabs, 3 runs (at most 112 atoms): from 27 s (1 face) to 2.2 min (13 faces) on 16 vCPUs, summing to 3.2 min.", "r²SCAN+rVV10 relaxation in a fixed cell (20 atoms, 32 k-points, cell with vacuum, 5 steps): 5 s on one H100 GPU.", "r²SCAN+rVV10 relaxation in a fixed cell (16 atoms, 40 k-points, cell with vacuum, 6 steps): 19 s on 16 vCPUs (AMD EPYC).", "r²SCAN+rVV10 single point, 3 runs: from 17 s (16 atoms, 84 k-points, cell with vacuum) to 22 s (8 atoms, 756 k-points) on 16 vCPUs (AMD EPYC), summing to 57 s.", "r²SCAN+rVV10 single point (4 atoms, 1,512 k-points): 42 s on 4 vCPUs (AMD EPYC 9R45).", "r²SCAN+rVV10 single point with band energies (16 atoms, 84 k-points, bands at 22 k-points, cell with vacuum): 53 s on 16 vCPUs (Intel Xeon).", "r²SCAN+rVV10 relaxation in a fixed cell, 2 runs (cell with vacuum): 48 s (16 atoms, 64 k-points, 7 steps) and 85 s (32 atoms, 20 k-points, 6 steps) on 16 vCPUs (AMD EPYC).", "r²SCAN+rVV10 single point, 3 runs: from 23 s (8 atoms, 714 k-points) to 68 s (32 atoms, 42 k-points, cell with vacuum) on 16 vCPUs (AMD EPYC), summing to 2.4 min.", "r²SCAN+rVV10 single point (4 atoms, 1,428 k-points): 55 s on 4 vCPUs (AMD EPYC).", "r²SCAN+rVV10 single point with band energies (32 atoms, 42 k-points, bands at 17 k-points, cell with vacuum): 1.8 min on 16 vCPUs (AMD EPYC).", "Together these used 3.3 vCPU-hours and 5 s of an H100.", "These runs were for 4 cuts of its faces together."]}}